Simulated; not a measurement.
{"formula": "GaAlF6", "space_group": "R-3", "property": "relaxed structure and formation energy", "method": {"name": "r²SCAN", "program": "dft", "known_error": "On oxides and halides in our tests, it missed measured formation enthalpies by 0.07 eV per atom and volumes by 1% on average. Its competing phases and elements may have used any of our builds. Put on one zero, their energies agreed within 0.13 meV per atom in nine of ten, but about one magnetic run in fifty ended in another state."}, "notes": ["A learned potential took the relaxation's first steps, and DFT finished it. No distortion of lower symmetry was looked for, except any that an order of spins or orbitals brings, so the crystal may be unstable against one.", "The hull is built from a list of measured and predicted phases of these elements, in the same method. Most of those were relaxed by a learned potential and then loosely by DFT, which in a few left the potential's cell as it was.", "The formation energy is relative to α-Ga, fcc Al and F₂ molecules.", "Our list of phases has no other structure of this formula, so none was compared.", "The gap of a halide in r²SCAN is typically 25 to 35% too narrow, by our tests."], "values": {"formation_energy_eV_per_atom": -3.382, "energy_above_hull_meV_per_atom": 4, "cohesive_energy_eV_per_atom": 4.84, "band_gap_eV": 7.41, "gap_is_direct": true, "least_direct_gap_eV": 7.41, "density_g_per_cm3": 3.94, "volume_Å3_per_atom": 11.1, "magnetic_order": "none", "dimensions_of_bonding": 3, "is_polar": false, "nearest_neighbours_Å": {"Al–F": 1.81, "Ga–F": 1.89}, "neighbours": {"Ga": "6 F at 1.89 Å [GaF₆ octahedron]", "Al": "6 F at 1.81 Å [AlF₆ octahedron]", "F": "1 Al at 1.81 Å and 1 Ga at 1.89 Å (Al–F–Ga 147°)"}, "shortest_distances_of_other_pairs_Å": {"Ga–Al": 3.54}, "lowest_mixture_of_other_formulas": [{"formula": "AlF3", "space_group": "R-3c", "share_of_atoms": 0.5, "formation_energy_eV_per_atom": -3.87, "structure_is_from": "the Materials Project"}, {"formula": "GaF3", "space_group": "R-3c", "share_of_atoms": 0.5, "formation_energy_eV_per_atom": -2.903, "structure_is_from": "the Materials Project"}], "energy_above_that_mixture_meV_per_atom": 4}, "structure": {"cell": {"a": 4.903, "c": 12.792}, "sites": [["Ga", "3a", 0, 0, 0], ["Al", "3b", 0, 0, 0.5], ["F", "18f", 0.0082, 0.3986, 0.2481]], "relaxed_in": "r²SCAN", "before_relaxation": {"source": "a calculated one from the Alexandria database", "space_group": "R-3", "cell": {"a": 5.045, "c": 12.939}, "sites": [["Ga", "3a", 0, 0, 0], ["Al", "3b", 0, 0, 0.5], ["F", "18f", 0.0086, 0.4127, 0.248]]}}, "notes_on_the_results": {"notes": ["Through its 6 F, Ga shares corners with 6 Al. Through its 6 F, Al shares corners with 6 Ga.", "No moments survive from a start with parallel spins.", "The band gap is direct, at Γ."]}, "run_times": {"relaxation_and_ground_state": ["The learned potential PET-MAD, first guess at the structure, which DFT may not use (8 atoms): 16 s on 4 vCPUs (AMD EPYC).", "r²SCAN single point, 2 runs (8 atoms): 8 s (100 k-points, spin-polarised) and 9 s (432 k-points) on 4 vCPUs (AMD EPYC).", "r²SCAN relaxation (8 atoms, 100 k-points, 6 steps): 8 s on 4 vCPUs (AMD EPYC).", "r²SCAN single point with band energies, 2 runs (8 atoms, 100 k-points): 5 s (bands at 3 k-points) and 8 s (bands at 146 k-points) on 4 vCPUs (AMD EPYC).", "Together these used 3.6 vCPU-minutes."]}}